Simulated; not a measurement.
{"formula": "Cs2PuI4Cl2", "space_group": "C2/m", "property": "refractive index and optical absorption", "method": {"name": "r²SCAN+rVV10 by independent particles, moved to HSE06's gap, without excitons, local fields, phonons or spin–orbit coupling", "program": "dft", "known_error": "We have no test on magnets, and in our tests on 54 other crystals with direct gaps over 1.2 eV, it missed the refractive index measured below the gap by 3% on average."}, "notes": ["Spin–orbit coupling, which is left out, splits a partly filled f shell, and may change the gap and this spectrum markedly.", "The onsets share the error of HSE06's gap. We have no test on such magnets, and in our tests on four magnetic dioxides of actinides HSE06 missed the measured gap by 0.3 eV on average.", "The remaining notes are on the crystal's structure and ground state.", "A partly filled 5f shell has several states in r²SCAN, and a calculation can end in one that is up to 0.1 eV per atom above the lowest, with another gap and another ranking of the magnetic orders.", "r²SCAN puts the filled 5f levels of plutonium too high and the empty ones too low, so the real gap may be much wider than r²SCAN's, as it was by 1.5 to 2 eV in our tests of three dioxides.", "r²SCAN+rVV10 can choose the wrong magnetic order, or give one to a crystal that really has none."], "caution": "Some of these results are doubtful; see the notes after them.", "structure": {"cell": {"a": 13.412, "b": 8.186, "c": 6.768, "beta": 98.62}, "sites": [["Cs", "4i", 0.3415, 0, 0.7033], ["Pu", "2a", 0, 0, 0], ["I", "8j", 0.1028, 0.2555, 0.785], ["Cl", "4i", 0.1482, 0, 0.29]], "relaxed_in": "r²SCAN+rVV10", "starting_structure": "a calculated one from the Alexandria database"}, "values": {"refractive_index_at_long_wavelengths": 2.02, "electronic_permittivity": 4.09, "refractive_index_at_589_nm": 2.19, "refractive_index_at_589_nm_by_polarisation": {"at 40° from c": 1.93, "at 48° from a": 2.04, "along b": 2.57}, "birefringence_at_long_wavelengths": 0.186, "birefringence_at_589_nm": 0.638, "abbe_number": null, "onset_of_direct_absorption_at_1_per_μm_eV": 1.83, "onset_above_band_gap_eV": 0.28, "onset_of_direct_absorption_at_10_per_μm_eV": 2.27, "direct_absorption_at_589_nm_per_μm": 4.9, "efficiency_of_an_ideal_solar_cell_0.5_μm_thick_by_direct_absorption_percent": 22.5}, "ground_state": {"method": "r²SCAN+rVV10", "program": "dft", "energy_above_hull_meV_per_atom": 20, "magnetic_order": "antiferromagnetic", "kind_of_order_is_decided_in_this_method": false}, "notes_on_the_results": {"notes": ["Every transition is moved up by 0.82 eV, which makes the least direct gap 1.60 eV, as in HSE06. The band gap in HSE06 is 1.55 eV, and without phonons nothing is absorbed between the two.", "The transition across r²SCAN+rVV10's least direct gap is forbidden or nearly so: its Kane energy 2|p|²/m is under 0.01 eV. No transition at that point up to 3.0 eV higher has a mean Kane energy of 1 eV.", "Some polarisation reaches 1 per μm at 1.82 eV, and at 2.07 eV all of them do, a spread of 0.25 eV. The first polarisation lies at 40° from c and the last at 45° from a, 87° apart.", "Up to 9 eV, the mean ε₂, smoothed by 0.1 eV, has 5 peaks, of which the lowest in energy and the most prominent are 1.9 at 2.4 eV, 1.5 at 3.9 eV, 2.5 at 5.5 eV and 5.5 at 8.3 eV.", "Light of 589 nm lies above the direct gap, so the index there is the real part of a complex one, which we haven't tested and which can change fast with the wavelength. The mean index doesn't rise from 656 nm to 486, where it is 2.37 and 1.94, so it has no Abbe number.", "Sunlight (AM1.5G) offers 27.4 mA/cm² above the band gap of 1.55 eV, of which a film 500 nm thick on a mirror, with no reflection at its front, absorbs 19.7. With only the radiative loss of a perfect absorber with that gap, a film's efficiency would be 22.5%. That is as uncertain as the absorption near the edge.", "The shift exceeds the gap that it corrects, so the strength of the absorption near the edge is uncertain. Where that absorption is strong, the index is uncertain too, even at long wavelengths. In a magnet one shift for all transitions is crude, and those within an ion's own shell, which colour many such crystals, are missing. With Pu, spin–orbit coupling could lower the edge by anything from almost nothing to about 1.2 eV, and no value from this spectrum is corrected for that. If p, d or f levels of Pu and I form a band edge, spin–orbit coupling mixes them, which can brighten a weak or forbidden transition, though not one that parity forbids, and can shrink the spread between polarisations. r²SCAN+rVV10 misplaces the f levels of Pu, so the transitions from or to them are unreliable.", "The remaining notes are on the crystal's structure and ground state.", "The ground state's moments on plutonium are the spins alone, without the orbital moments that spin–orbit coupling brings. The real moments on plutonium, and their order, may be quite different, or they may vanish.", "The magnetic order is undecided, since the orders that were compared may have ended in different structures or states.", "Against the structure on which the magnetic orders were first compared, the lowest one's relaxation strains the crystal by up to 2.7% and shifts atoms by up to 0.04 Å."]}, "run_times": {"this_property": ["HSE06 single point with band energies, 2 runs (18 atoms, 12 k-points, bands at 9 k-points, spin-polarised): 21 to 48 min each on 32 vCPUs (Intel Xeon).", "PBEsol+U single point, with its SCF unconverged (18 atoms, 6 k-points, spin-polarised): 2.1 min on 4 vCPUs (Intel Xeon).", "PBEsol+U single point, 2 runs (18 atoms, 6 k-points, spin-polarised): 44 s to 10 min each on 4 vCPUs (Intel Xeon).", "PBEsol+U search for the lowest filling of the orbitals (18 atoms, 6 k-points, spin-polarised, light settings): 11 min on 4 vCPUs (Intel Xeon).", "r²SCAN+rVV10 single point with independent-particle optics, with its SCF unconverged (18 atoms, 72 k-points, 146 empty bands, spin-polarised): 7.3 min on 16 vCPUs (Intel Xeon).", "r²SCAN+rVV10 single point with independent-particle optics (18 atoms, 72 k-points, 146 empty bands, k·p interpolation between the k-points, spin-polarised): 48 min on 32 vCPUs (Intel Xeon).", "r²SCAN+rVV10 single point with independent-particle optics (18 atoms, 72 k-points, 1 k-point for the optics, 56 empty bands, spin-polarised): 25 min on 16 vCPUs (Intel Xeon).", "Together these used 73 vCPU-hours."]}}